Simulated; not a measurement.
{"material": "amorphous SiO₂/largely crystalline HfO₂ with an oxide layer of 50% V and 50% Zr", "family": "dipole layers between amorphous silica and largely crystalline hafnia", "design": {"dopant": "V", "codopant": "Zr", "share": 50}, "added_cations_1e14_per_cm2": {"V": 3.63, "Zr": 3.63}, "method": "Learned potentials made this structure. NEP89 quenched the two films, and PET-MAD relaxed them, and then, with every mass set to 25 u, melted the middle of the stack at 5000 K, held it at 3200 K for 4.5 ps, cooled it to 1400 K in 9 ps and then to 100 K, and relaxed it. r²SCAN at 500 eV (PAW, Γ point, dipole correction) then relaxed it for up to 12 steps, towards 0.12 eV/Å. Atoms tagged 0 stayed where the potentials put them, and those tagged 2 moved as one body. The undoped stacks' and crystalline oxides' values were calculated beforehand in the DFT code, with the same PAW files. A threshold shift is the vacuum step of a blank, which is the same stack with a layer of HfO₂, less this stack's.", "check_against_measurements": "This method missed its check: for six elements, differences between mean shifts were 0.32 V off, where 0.25 was allowed and predicting no change gives 0.44. That supports a large change's direction, and not its size. The other quantities are unchecked. No measured shift was compared for V. No measured shift was compared for Zr.", "limits": "There is no silicon channel, gate metal or fixed charge, and the layer was put at the interface by hand. The potentials have no explicit long-range electrostatics. PET-MAD's energies favour large dipoles more than r²SCAN's do, so it probably exaggerates differences between layers. The slab's free faces can set its gap. The melt's height is fixed by an assumed volume for each oxide, which the added thickness mostly repeats.", "note": "This is one small glass. Its step scatters from glass to glass by 0.6 to 1.2 V, depending on the layer, so only the mean of many is a prediction. A state's shares are as the DFT code divides it among the atoms, and another division would give other shares.", "zero_of_the_shifts": "The blank only adds HfO₂ to HfO₂, which should shift nothing, yet its vacuum step lies 0.26 ± 0.05 V from that of the stack with no layer, for an unknown cause. So the zero of these shifts is unsure by about that much, and those from the blank were mostly more negative than the measured ones. This layer's mean shift is negative from the blank and positive from the stack with no layer, so the calculation doesn't show which way it moves a threshold.", "threshold_shift_of_all_cells_V": {"mean": -0.211, "standard_error": 0.069, "cells": 127, "mean_from_the_stack_with_no_layer": 0.052}, "r2SCAN": {"vacuum_step_hafnia_less_silica_eV": -1.813, "slab_gap_eV": 1.978, "highest_filled_state_shares": {"Si": 0.03, "O": 0.96, "Hf": 0.0, "Zr": 0.01, "V": 0.0}, "lowest_empty_state_shares": {"Si": 0.02, "O": 0.26, "Hf": 0.01, "Zr": 0.01, "V": 0.7}, "threshold_shift_V": 0.208, "largest_force_left_eV_per_angstrom": 0.673, "dopants": {"V": {"effective_coordination_number": 3.81, "oxygen_bond_angstrom": 1.705, "share_of_its_oxygens_on_Si": 0.25, "share_of_its_oxygens_on_Hf": 0.5}, "Zr": {"effective_coordination_number": 5.65, "oxygen_bond_angstrom": 2.112, "share_of_its_oxygens_on_Si": 0.41, "share_of_its_oxygens_on_Hf": 0.45}}, "Si_O_Si_bridges": 41, "oxygens_on_one_Si": 14, "O_O_bonds": 0}, "structure_from_the_learned_potentials": {"cell_angstrom": [10.5, 10.5, 30.0], "elements": "Si Si O O Si O O Si O Si Si Si O O O O Si Si O O O O Si O O O O O Si O Si O O O O O Si O Si O Si O O O O O O O O O Si O Si Si Si Si O Si O O O O O Si Si O O O O O O Si O Hf O Hf O O O O O O O O O Hf O Hf Hf O O O O O O Hf Hf O Hf Hf O O O O O O Hf Hf O Hf Hf Hf O O Hf O Hf O O Hf O Hf O O Hf Hf O Hf O O O O O O Hf O O O O Hf O Hf O O O O O O Zr O O V O O O V Zr Zr O V V O O O O O O O Zr O", "tags": "01100001000110100010110101011010010101101011100000010111000111101101010122212111112121121221121211112112222111212221222222221211222111221122111111111111111111111111111111", "positions_angstrom": [[4.136, 7.156, 6.538], [5.356, 10.153, 13.964], [5.61, 3.265, 10.441], [8.192, 3.64, 8.857], [0.783, 10.255, 6.19], [3.46, 0.611, 9.222], [5.888, 6.121, 8.757], [6.786, 6.385, 11.506], [10.328, 5.417, 8.135], [1.398, 2.364, 6.684], [1.23, 7.497, 6.109], [5.627, 8.989, 16.783], [7.796, 7.636, 11.603], [1.045, 3.868, 6.26], [1.18, 9.736, 9.68], [9.166, 0.664, 9.055], [3.33, 0.616, 7.615], [4.938, 7.411, 9.154], [5.499, 7.154, 10.786], [4.761, 0.127, 7.076], [7.78, 2.367, 11.35], [5.13, 8.73, 13.232], [5.347, 4.935, 7.735], [3.524, 8.424, 10.363], [4.253, 4.158, 8.644], [0.091, 0.035, 20.961], [7.31, 9.97, 7.291], [1.34, 6.376, 10.037], [9.293, 7.85, 11.07], [4.71, 5.647, 6.419], [1.041, 2.718, 9.825], [0.608, 2.029, 8.065], [0.932, 1.259, 5.555], [9.652, 9.463, 11.181], [3.703, 7.352, 8.097], [2.634, 3.016, 10.169], [5.804, 9.42, 7.36], [3.735, 2.106, 19.169], [10.473, 1.486, 14.048], [8.168, 1.87, 6.91], [10.302, 0.051, 10.098], [9.794, 10.191, 6.787], [6.409, 0.671, 13.222], [3.763, 0.278, 14.039], [1.651, 5.307, 12.528], [0.265, 6.257, 5.666], [1.03, 7.616, 7.739], [5.348, 8.243, 6.291], [2.071, 10.156, 7.208], [5.714, 8.797, 8.863], [7.937, 3.423, 7.283], [0.431, 1.46, 10.67], [8.584, 0.428, 7.534], [2.769, 9.845, 10.094], [4.068, 3.922, 10.216], [0.705, 5.488, 11.252], [6.418, 3.913, 7.106], [10.377, 4.962, 6.573], [2.784, 7.264, 5.681], [3.892, 5.199, 11.183], [10.065, 6.572, 11.77], [0.307, 4.044, 10.523], [8.948, 1.468, 13.503], [0.256, 6.779, 8.904], [7.251, 3.543, 10.318], [1.131, 1.525, 18.259], [2.973, 2.084, 6.985], [9.474, 7.568, 9.469], [0.846, 8.879, 5.339], [0.763, 2.867, 13.826], [8.918, 4.305, 6.328], [7.479, 1.918, 12.919], [3.551, 0.283, 24.597], [10.171, 7.281, 23.133], [6.037, 2.031, 22.833], [6.108, 5.505, 20.195], [6.035, 5.53, 22.84], [0.083, 7.316, 21.053], [7.09, 4.128, 18.742], [2.39, 4.543, 19.343], [5.979, 6.017, 12.879], [10.217, 3.892, 17.609], [0.786, 9.029, 22.841], [8.104, 5.913, 20.082], [0.783, 5.532, 22.847], [9.311, 7.354, 19.234], [0.292, 8.708, 18.968], [2.258, 2.032, 24.225], [2.625, 7.34, 15.525], [8.799, 3.78, 24.602], [8.76, 2.037, 22.638], [5.424, 9.148, 18.478], [2.617, 9.428, 19.073], [3.513, 2.038, 22.641], [5.403, 3.53, 16.383], [10.17, 3.781, 23.13], [9.212, 4.225, 19.405], [8.97, 6.578, 17.452], [9.707, 1.966, 17.212], [5.434, 1.878, 20.232], [6.036, 9.03, 22.838], [4.291, 8.058, 16.582], [0.05, 1.16, 15.636], [3.511, 9.029, 22.645], [3.549, 3.781, 24.6], [8.757, 5.53, 22.645], [2.257, 5.53, 24.23], [1.427, 8.897, 20.668], [0.201, 5.773, 19.118], [6.191, 9.259, 20.44], [2.257, 9.03, 24.228], [9.013, 0.278, 19.805], [8.8, 0.284, 24.592], [8.798, 7.281, 24.603], [7.506, 9.029, 24.226], [7.148, 0.619, 20.513], [10.174, 0.281, 23.125], [6.358, 3.78, 24.651], [3.508, 5.53, 22.643], [7.508, 2.032, 24.222], [3.548, 7.28, 24.598], [4.924, 0.282, 23.127], [6.36, 0.283, 24.651], [1.108, 3.779, 24.657], [1.444, 5.508, 20.738], [7.506, 5.53, 24.228], [2.479, 3.378, 16.745], [3.801, 7.61, 18.739], [1.111, 0.282, 24.651], [1.108, 7.283, 24.661], [6.358, 7.282, 24.654], [6.787, 5.622, 15.697], [6.104, 1.679, 18.309], [1.472, 8.908, 15.944], [4.92, 3.781, 23.126], [8.76, 9.027, 22.643], [2.609, 7.198, 20.4], [8.059, 8.869, 19.741], [0.786, 2.033, 22.838], [4.921, 7.279, 23.127], [5.362, 3.781, 20.942], [1.487, 4.964, 17.603], [5.461, 7.402, 20.892], [4.778, 0.134, 20.982], [2.769, 10.466, 11.634], [10.408, 4.04, 20.977], [8.796, 7.195, 14.765], [0.865, 0.222, 13.459], [1.224, 9.959, 17.551], [9.006, 2.218, 19.228], [7.054, 8.287, 16.666], [7.921, 6.861, 16.046], [9.568, 0.053, 17.872], [3.055, 0.596, 16.943], [7.479, 5.061, 10.909], [2.748, 1.986, 17.787], [4.086, 7.06, 12.348], [5.604, 4.53, 14.377], [2.477, 8.325, 13.431], [6.602, 3.034, 17.407], [2.431, 10.05, 13.234], [3.929, 3.512, 14.009], [7.946, 2.548, 16.466], [5.66, 10.104, 15.596], [3.773, 6.162, 14.224], [6.882, 3.227, 13.662], [1.518, 5.608, 15.57], [5.021, 6.061, 18.711], [2.159, 4.26, 14.13], [2.385, 6.818, 17.569]]}, "structure_after_r2SCAN": {"cell_angstrom": [10.5, 10.5, 30.0], "elements": "Si Si O O Si O O Si O Si Si Si O O O O Si Si O O O O Si O O O O O Si O Si O O O O O Si O Si O Si O O O O O O O O O Si O Si Si Si Si O Si O O O O O Si Si O O O O O O Si O Hf O Hf O O O O O O O O O Hf O Hf Hf O O O O O O Hf Hf O Hf Hf O O O O O O Hf Hf O Hf Hf Hf O O Hf O Hf O O Hf O Hf O O Hf Hf O Hf O O O O O O Hf O O O O Hf O Hf O O O O O O Zr O O V O O O V Zr Zr O V V O O O O O O O Zr O", "tags": "01100001000110100010110101011010010101101011100000010111000111101101010122212111112121121221121211112112222111212221222222221211222111221122111111111111111111111111111111", "positions_angstrom": [[4.136, 7.156, 6.538], [5.336, 10.117, 13.853], [5.597, 3.241, 10.422], [8.192, 3.64, 8.857], [0.783, 10.255, 6.19], [3.46, 0.611, 9.222], [5.888, 6.121, 8.757], [6.738, 6.407, 11.463], [10.328, 5.417, 8.135], [1.398, 2.364, 6.684], [1.23, 7.497, 6.109], [5.455, 8.967, 16.666], [7.75, 7.65, 11.508], [1.045, 3.868, 6.26], [1.17, 9.767, 9.696], [9.166, 0.664, 9.055], [3.33, 0.616, 7.615], [4.938, 7.411, 9.154], [5.441, 7.172, 10.758], [4.761, 0.127, 7.076], [7.774, 2.354, 11.283], [5.03, 8.726, 13.121], [5.347, 4.935, 7.735], [3.461, 8.432, 10.375], [4.253, 4.158, 8.644], [-0.46, 0.342, 20.557], [7.31, 9.97, 7.291], [1.334, 6.397, 10.036], [9.263, 7.865, 11.041], [4.71, 5.647, 6.419], [1.02, 2.728, 9.809], [0.608, 2.029, 8.065], [0.932, 1.259, 5.555], [9.633, 9.472, 11.176], [3.703, 7.352, 8.097], [2.616, 3.004, 10.144], [5.804, 9.42, 7.36], [3.281, 2.527, 18.855], [10.423, 1.602, 13.883], [8.168, 1.87, 6.91], [10.288, 0.067, 10.107], [9.794, 10.191, 6.787], [6.363, 0.658, 13.113], [3.754, 0.268, 14.02], [1.686, 5.4, 12.462], [0.265, 6.257, 5.666], [1.03, 7.616, 7.739], [5.348, 8.243, 6.291], [2.071, 10.156, 7.208], [5.714, 8.797, 8.863], [7.937, 3.423, 7.283], [0.402, 1.485, 10.674], [8.584, 0.428, 7.534], [2.753, 9.871, 10.102], [4.053, 3.896, 10.204], [0.68, 5.509, 11.235], [6.418, 3.913, 7.106], [10.377, 4.962, 6.573], [2.784, 7.264, 5.681], [3.887, 5.191, 11.141], [10.028, 6.586, 11.757], [0.298, 4.063, 10.51], [8.849, 1.545, 13.491], [0.256, 6.779, 8.904], [7.231, 3.548, 10.291], [0.653, 1.84, 17.999], [2.973, 2.084, 6.985], [9.474, 7.58, 9.447], [0.846, 8.879, 5.339], [0.636, 3.012, 13.643], [8.918, 4.305, 6.328], [7.39, 1.934, 12.829], [2.903, 0.59, 24.16], [9.523, 7.588, 22.697], [5.389, 2.339, 22.397], [5.58, 5.784, 19.869], [5.387, 5.838, 22.404], [-0.54, 7.648, 20.588], [6.501, 4.048, 18.669], [1.722, 4.795, 18.895], [5.908, 6.079, 12.824], [9.624, 4.196, 17.18], [0.138, 9.337, 22.404], [7.53, 6.202, 19.334], [0.136, 5.839, 22.41], [8.816, 7.67, 18.62], [-0.233, 9.1, 18.526], [1.61, 2.339, 23.789], [2.426, 7.525, 15.267], [8.152, 4.087, 24.165], [8.112, 2.344, 22.201], [5.06, 9.33, 18.248], [2.143, 9.695, 18.69], [2.865, 2.346, 22.205], [4.974, 3.89, 16.22], [9.523, 4.088, 22.694], [8.68, 4.441, 19.01], [9.222, 7.031, 16.698], [9.256, 2.231, 16.768], [5.026, 2.215, 19.841], [5.388, 9.338, 22.401], [4.079, 8.146, 16.369], [0.011, 1.306, 15.487], [2.864, 9.336, 22.208], [2.901, 4.088, 24.163], [8.11, 5.837, 22.208], [1.609, 5.837, 23.793], [0.854, 9.202, 20.246], [-0.393, 6.053, 18.762], [5.81, 9.566, 20.188], [1.609, 9.337, 23.792], [8.567, 0.485, 19.28], [8.152, 0.591, 24.155], [8.15, 7.588, 24.167], [6.858, 9.337, 23.789], [6.732, 0.922, 20.052], [9.526, 0.589, 22.688], [5.71, 4.087, 24.214], [2.86, 5.837, 22.207], [6.86, 2.339, 23.785], [2.9, 7.587, 24.162], [4.276, 0.589, 22.69], [5.713, 0.59, 24.215], [0.46, 4.087, 24.221], [0.881, 5.789, 20.334], [6.858, 5.837, 23.792], [1.926, 3.768, 16.366], [3.36, 7.882, 18.511], [0.463, 0.589, 24.215], [0.46, 7.59, 24.224], [5.71, 7.589, 24.217], [6.96, 5.574, 15.436], [5.492, 1.77, 17.86], [1.44, 9.268, 15.552], [4.272, 4.088, 22.689], [8.112, 9.334, 22.206], [2.027, 7.475, 20.056], [7.607, 9.125, 19.373], [0.138, 2.34, 22.401], [4.273, 7.586, 22.691], [4.749, 4.097, 20.593], [0.832, 5.393, 17.164], [4.864, 7.701, 20.48], [4.346, 0.462, 20.564], [2.793, 10.524, 11.632], [9.826, 4.309, 20.581], [8.079, 7.804, 14.309], [0.812, 0.362, 13.282], [0.852, 10.318, 17.084], [8.585, 2.438, 18.738], [6.795, 8.068, 16.814], [7.775, 7.064, 15.662], [9.065, 0.316, 17.334], [2.637, 1.063, 16.676], [7.428, 5.063, 10.902], [2.227, 2.419, 17.527], [3.963, 7.058, 12.233], [5.479, 4.583, 14.207], [2.369, 8.377, 13.22], [6.123, 3.147, 17.148], [2.38, 10.122, 13.214], [3.817, 3.558, 13.829], [7.421, 2.662, 16.139], [5.735, 10.01, 15.462], [3.669, 6.215, 14.173], [6.723, 3.24, 13.504], [1.181, 5.946, 15.19], [4.452, 6.207, 18.417], [2.074, 4.339, 14.115], [1.943, 7.13, 17.284]]}, "run_times": ["melt and quench of 2 cells with the learned potential PET-MAD, 64 runs (170 atoms): 2,926 to 6,431 s each on 4 vCPUs (AMD EPYC, Intel Xeon).", "r²SCAN relaxation, 128 runs (170 atoms): 110 to 1,240 s each on 16 vCPUs (AMD EPYC, Intel Xeon).", "HSE06 single point, 3 runs (170 atoms): 637 to 2,384 s each on 16 vCPUs (AMD EPYC, Intel Xeon)."]}